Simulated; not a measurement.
{"property": "binding energies and charge levels of a defect pair", "host": "bulk 2H-WS₂", "formula": "WS2", "space_group": "P6_3/mmc", "defect": "N on a site of S next to Ta on a site of W", "symbol": "N_S–Ta_W", "method": "The defects' values and the gaps are calculated by DFT, and not measured. The main ones are the hybrid HSE06's, with r²SCAN's beside them where those were obtained. The program is the DFT code, a plane-wave PAW code, at 420 eV, with one mean-value k-point in each supercell. In every functional the cell is held at the measured lattice, and the host's sites and the distances between them are r²SCAN's. At each charge r²SCAN relaxed many starts in the small cell (sites, bonds made or broken, spins and random moves), and the best of those in the main cell. HSE06 then relaxed the best few at the charges that might be stable, with further starts where a carrier might settle on one atom. Charged cells have Kumagai and Oba's correction (Phys. Rev. B 89, 195205), by our own code, with the static permittivity. Band edges are the perfect crystal's in the same functional, a hybrid's from a coarse mesh plus r²SCAN's change to a fine one, and they aren't shifted to the measured gap. As a check of the size, r²SCAN's lowest structures were relaxed again in the large cell. There is no spin–orbit coupling, dispersion term or vibrational energy. Each run's spin is collinear and fixed. Open shells with no net spin were tried only on dangling bonds in a covalent crystal, or where some moments had turned over by themselves. Holes on separate anions were mostly tried only with parallel spins, so their net spin is undecided.", "known_error": "Against 60 measured levels of pairs, most of them in Si and none a deep one in an oxide, this method's HSE06 missed by 0.09 eV on average and by at most 0.42, so close levels or spins may be in the wrong order, and 14 of the 60 came out metastable or at or beyond a band's edge. Against 18 measured binding energies HSE06 missed by 0.21 eV on average and by at most 0.74, nearly always binding too strongly. Other functionals' values weren't checked against measurements. Levels in wide-gap oxides and nitrides are probably less sure, since they move with the share of exact exchange. The large cell moved about 95% of r²SCAN's levels and bindings by 0.09 eV or less, though it tends to move a layered host's further. Searching 61 defects again, with three times the random moves, found a lower state in HSE06 for 5 of them, by 0.2 to 0.5 eV, and at 7 of 183 stable charges.", "definitions": "The two parts are nearest neighbours of their kinds of site, and an interstitial lies beside its partner or on an atom beside it. A binding energy is the separate parts' energy less the pair's, so it's positive where they attract. At a fixed charge the parts share it in the cheapest way that their counted states allow, which may leave a hole (h⁺) or an electron (e⁻) to the crystal. At a given Fermi level each has its own stable charge, and electrons come and go at that level. A neutral defect is the lowest of its neutral state and its charged ones with their carriers given to the crystal, at the band's edge or self-trapped. Each charge has the lowest sites, shape and spin that were found for it, so a level may join states on unlike sites. Levels are thermodynamic. Stable charges, structures and unlabelled values are HSE06's. A level at or just beyond an edge is of a localised state, and may lie inside the real gap, above all where HSE06's is too narrow. Another functional's values are for the same charges, from its own valence band, and may lie outside its own gap. They're left out where no such state was obtained in it, or its lowest isn't counted. A state isn't counted if a carrier has over 30% of its weight spread on the far half of the atoms, so shallow, hydrogen-like levels are missing, and such a donor or acceptor shows as charged across the gap. Nor is one in which the host breaks down at an extreme charge, by joining its anions with more holes than the parts bring or by further atoms leaving their sites, though most that have a milder charge's shape do count, as do most pairs with v_O at +2. Such states weren't searched in full. A state's energy is its cell's less the perfect cell's, with its electrons exchanged at the valence band's top and no reservoir for its atoms. Its nearest atoms are in Å from its middle. An atom's moment is the spin in its share of the cell, which can be a neighbour's dangling bond's. A small v is a vacancy.", "notes_with_values_in_HSE06_unless_they_name_another_method": ["Some of these results are doubtful; see the notes after them."], "band_gap_eV": {"HSE06": 1.51, "r2SCAN": 1.09}, "binding_energies": {"at_fixed_charge": [{"reaction": "N_S(0) + Ta_W(-1) + h⁺ → N_S–Ta_W(0)", "binding_eV": {"HSE06": 0.25}}, {"reaction": "N_S(0) + Ta_W(-1) → N_S–Ta_W(-1)", "binding_eV": {"HSE06": 0.0, "r2SCAN": -0.03, "r2SCAN_in_the_large_cell": -0.05}}, {"reaction": "N_S(-1) + Ta_W(-1) → N_S–Ta_W(-2)", "binding_eV": {"HSE06": -0.58, "r2SCAN": -0.55, "r2SCAN_in_the_large_cell": -0.49}}], "by_fermi_level_in_HSE06": [{"fermi_level": "the valence band's top", "reaction": "N_S(0) + Ta_W(-1) → N_S–Ta_W(0) + e⁻", "binding_eV": {"HSE06": 0.25}}, {"fermi_level": "mid-gap", "reaction": "N_S(-1) + Ta_W(-1) → N_S–Ta_W(-1) + e⁻", "binding_eV": {"HSE06": -0.54}}, {"fermi_level": "the conduction band's bottom", "reaction": "N_S(-1) + Ta_W(-1) → N_S–Ta_W(-2)", "binding_eV": {"HSE06": -0.58}}], "between_neutral_defects_in_HSE06": {"binding_eV": {"HSE06": 0.25}, "with_their_carriers_in_the_crystal": ["Ta_W(-1)"]}, "further_apart_in_r2SCAN": {"charge": -2, "about": "Some pairings beyond nearest neighbours, on the nearest pair's kinds of site, each relaxed once at its spin, with no search. A negative energy means that it's bound more strongly.", "pairings": [{"sites_apart_Å": 3.96, "energy_above_the_nearest_pair_eV": {"r2SCAN": -0.15}}, {"sites_apart_Å": 4.6, "energy_above_the_nearest_pair_eV": {"r2SCAN": -0.45}}, {"sites_apart_Å": 5.06, "energy_above_the_nearest_pair_eV": {"r2SCAN": -0.14}}, {"sites_apart_Å": 5.06, "energy_above_the_nearest_pair_eV": {"r2SCAN": -0.12}}]}}, "stable_charges_in_HSE06": [0, -1, -2], "charge_transition_levels": [{"transition": "(0/-1)", "above_valence_band_eV": {"HSE06": 0.26, "r2SCAN": 0.17, "r2SCAN_in_the_large_cell": 0.15}, "below_conduction_band_in_HSE06_eV": 1.25}, {"transition": "(-1/-2)", "above_valence_band_eV": {"HSE06": 0.8, "r2SCAN": 0.62, "r2SCAN_in_the_large_cell": 0.54}, "below_conduction_band_in_HSE06_eV": 0.71}], "parts_alone": {"N_S": {"stable_charges_in_HSE06": [0, -1], "charge_transition_levels": [{"transition": "(0/-1)", "above_valence_band_eV": {"HSE06": 0.22, "r2SCAN": 0.11, "r2SCAN_in_the_large_cell": 0.11}, "below_conduction_band_in_HSE06_eV": 1.29}]}, "Ta_W": {"stable_charges_in_HSE06": [-1], "charge_transition_levels": []}}, "states": [{"method": "HSE06", "charge": 0, "stable_for_fermi_levels_eV": [0.0, 0.26], "net_spin_μB": 0, "structure": "One N lies 0.60 Å from a 3-fold site of S, with 2 W at 1.99 Å and 1 Ta at 2.02 Å. One Ta lies on a 6-fold site of W, with 1 N at 2.02 Å, 5 S at 2.44 to 2.48 Å and 2 W at 3.03 Å. Those two atoms are 2.02 Å apart.", "energy_eV": {"HSE06": 972.545}, "of_which_Kumagai_Oba_correction_eV": 0, "nearest_atoms": ["N 0.00 -0.89 0.48", "Ta 0.00 0.89 -0.48", "W 1.49 -1.75 -0.51", "W -1.49 -1.75 -0.51", "S -1.60 1.87 1.08", "S 1.60 1.87 1.08", "S -1.61 1.90 -2.02", "S 1.61 1.90 -2.02", "S 0.00 -0.89 -2.21", "S 1.55 -3.56 1.06", "S -3.09 -0.85 1.06", "S -1.55 -3.56 1.06", "S 3.10 -0.85 1.06", "W -3.18 0.97 -0.47", "W 3.18 0.98 -0.47", "W -1.59 3.70 -0.46", "W 1.59 3.71 -0.46"]}, {"method": "HSE06", "charge": -1, "stable_for_fermi_levels_eV": [0.26, 0.8], "net_spin_μB": 1, "structure": "One N lies 0.58 Å from a 3-fold site of S, with 2 W at 2.00 Å and 1 Ta at 2.03 Å. One Ta lies on a 6-fold site of W, with 1 N at 2.03 Å, 5 S at 2.45 to 2.47 Å and 2 W at 3.02 to 3.03 Å. Those two atoms are 2.03 Å apart. Its largest moments, in μB, are 0.23 on N.", "energy_eV": {"HSE06": 972.803}, "of_which_Kumagai_Oba_correction_eV": 0.229, "nearest_atoms": ["N -0.77 0.44 -0.50", "Ta 0.77 -0.44 0.50", "W -0.76 2.17 0.52", "W -2.26 -0.43 0.52", "S 2.41 0.45 -1.08", "S 0.82 -2.31 -1.08", "S 0.84 -2.34 2.04", "S 2.45 0.44 2.04", "S -0.77 0.45 2.21", "S -2.30 3.12 -1.06", "S -3.85 0.43 -1.06", "S -2.29 -2.25 -1.06", "S 0.81 3.11 -1.06", "W -0.74 -3.23 0.48", "W 2.43 2.26 0.48", "W 4.00 -0.48 0.47", "W 2.42 -3.23 0.47"]}, {"method": "HSE06", "charge": -2, "stable_for_fermi_levels_eV": [0.8, 1.51], "net_spin_μB": 0, "structure": "One N lies 0.55 Å from a 3-fold site of S, with 2 W at 2.01 Å and 1 Ta at 2.05 Å. One Ta lies on a 6-fold site of W, with 1 N at 2.05 Å, 5 S at 2.44 to 2.45 Å and 2 W at 3.00 Å. Those two atoms are 2.05 Å apart.", "energy_eV": {"HSE06": 973.599}, "of_which_Kumagai_Oba_correction_eV": 0.752, "nearest_atoms": ["N -0.76 0.44 -0.52", "Ta 0.76 -0.44 0.52", "W -2.24 -0.43 0.53", "W -0.75 2.15 0.53", "S 0.86 -2.33 2.06", "S 2.45 0.43 2.06", "S 2.41 0.43 -1.07", "S 0.83 -2.30 -1.07", "S -0.76 0.44 2.23", "S -2.28 3.11 -1.05", "S -3.84 0.42 -1.05", "S -2.28 -2.25 -1.04", "S 0.81 3.10 -1.04", "W -0.73 -3.22 0.50", "W 2.42 2.24 0.50", "W 4.01 -0.49 0.49", "W 2.43 -3.23 0.49"]}], "search": {"charges_tried": [-4, -3, -2, -1, 0, 1, 2], "r2SCAN_relaxations_in_the_small_cell": 246, "r2SCAN_relaxations_in_the_main_cell": 9, "HSE06_relaxations": 5}, "host_crystal": {"lattice": "measured (Schutte et al., Journal of Solid State Chemistry, 1987, doi:10.1016/0022-4596(87)90057-0), with the atoms relaxed in r²SCAN", "primitive_cell_Å": ["3.1530 0.0000 0.0000", "-1.5765 2.7306 0.0000", "0.0000 0.0000 12.3230"], "atoms_Å": ["W 0.0000 1.8204 3.0808", "W 1.5765 0.9102 9.2423", "S 0.0000 1.8204 7.6779", "S 1.5765 0.9102 4.6451", "S 1.5765 0.9102 1.5164", "S 0.0000 1.8204 10.8066"], "static_permittivity_in_r2SCAN_xx_yy_zz": [13.4, 13.4, 5.8], "supercells": {"small": {"atoms": 72, "nearest_image_Å": 10.9}, "main": {"atoms": 120, "nearest_image_Å": 12.6, "matrix": [[0, -4, 0], [1, 0, 1], [-5, -3, 0]], "k_point": [0.23, 0.27, 0.25]}, "large": {"atoms": 240, "nearest_image_Å": 17.6}}}, "notes_on_the_results": {"notes_with_values_in_HSE06_unless_they_name_another_method": ["Ta_W(0) has a state whose carrier is too diffuse for this cell (34% of it is on the far half of the atoms), which isn't counted. As the cell gives it, it would be stable by up to 0.06 eV, so a level near that band may be missing."]}, "run_times": ["search of many r²SCAN relaxations, four at a time, in the small cell, 11 runs (72 atoms): 536 to 1,333 s each on 16 vCPUs (AMD EPYC).", "r²SCAN relaxation, in the main cell, 16 runs: 48 to 171 s each on 8 vCPUs (AMD EPYC, Intel Xeon).", "HSE06 band edges, in the primitive cell (6 atoms): 13 s on 32 vCPUs (AMD EPYC).", "r²SCAN band edges, in the primitive cell, 2 runs (6 atoms): 6 to 11 s each on 32 vCPUs (AMD EPYC).", "HSE06 relaxation, in the main cell, 6 runs: 6 to 11 s each on one H100.", "r²SCAN relaxation, in the large cell, 4 runs: 4 to 8 s each on one H100."]}